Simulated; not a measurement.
{"fragment": "SiH3SiHSiH3", "formula": "Si3H7", "covered_by": "I*, 8 in the cell, or 5.9 a nm²", "face": "Mo₃Si(110)", "about": "Part of a network of reactions for the thermal atomic layer deposition of Mo3Si on itself. The slab was cut from the crystal at rev-vdW-DF2's lattice (a = 4.891 Å), and is 6.7 Å thick, with its lowest 44% of atoms held and Si outermost. In rev-vdW-DF2 it had the lowest surface energy of 15 endings of 5 low-index faces that aren't polar, each in its smallest cell, at chemical potentials midway between those of the film's equilibria with its two neighbouring solids. In rev-vdW-DF2's tests of this slab with Cl, CO and an adatom, a finer k-mesh than the energies' moved an energy of adsorption by up to 0.008 eV (0.5%), a wider cell (where the site was the same) by 0.005 eV (0.3%), and more held layers by 0.05 eV (3.1%), where the percentages are of those energies' mean size.", "method": "Plane-wave PAW DFT in our DFT code. rev-vdW-DF2 made the structures and vibrations, from starts that learned potentials proposed, and r²SCAN+rVV10, optB88-vdW and RPBE are single points on those structures. optB88-vdW is close kin to rev-vdW-DF2, so their agreement shows little. RPBE has no dispersion, so it binds large fragments too weakly, to the slab and to each other. A star marks what is adsorbed. Energies are electronic, with no zero-point energy unless they say so. PET-MAD ran with D3 dispersion. The slab is Mo48Si24, with its lowest 32 atoms held, in a cell of 1.35 nm² by 25 Å, with a dipole correction. Its k-mesh is 2×2 shifted for structures and 3×3 shifted for energies, which are extrapolated from a Gaussian smearing of 0.2 eV. Each energy had a search for lower electronic states. rev-vdW-DF2's also tested for a magnet, and the other methods have spin only where it found one. In a bond or a structure the slab's atoms are marked (s) and the layer's (l), and z is from the slab's highest atom under the layer alone. Atoms count as bonded within 1.22 times the sum of their covalent radii plus 0.1 Å, and hollows of different stacking aren't told apart. Wavenumbers are with the slab held still, so by the reduced mass the stretch of a bond to one of its atoms is too low, by up to about half where that atom is much the lighter. The layer is held still too, so the stretch of a heavy atom's bond to one of its light atoms can be several times too low. The layer's copies are spectators, and whatever the equation names is added to them. Every structure has that same count, which stay whole on the slab but are arranged anew, and its energy is taken against the layer alone, as its own search arranged it, which needn't be the lowest way. What is added can squeeze the spectators into the rest of a small cell, which can cost more than on a wide face at this coverage. Only a metal atom that is added, bare or in a complex, may bond to spectators, and not if one of its ligands is their like. Any other bond to one counts as another species, and so as another step. Whether such a layer would form, or last at a process's temperature, isn't tested here.", "the_layer_alone_in_rev-vdW-DF2": {"copies_by_their_bonds": {"I to 1 Mo and 1 Si": 8}}, "known_errors": ["Against 9 binding energies of H, O and small molecules on Ru, Rh and Ir, derived from measurements, the mean absolute error was 0.33 eV (29% of the mean size) in rev-vdW-DF2, 0.49 (43%) in r²SCAN+rVV10, 0.33 (29%) in optB88-vdW and 0.29 (25%) in RPBE. In rev-vdW-DF2, all of them were too strong. RPBE's error is mostly that of NH₃ and two alkanes, which it binds too weakly or not at all. In rev-vdW-DF2, 7 differences between them of over 0.2 eV (0.61 on average) were 25% off, and 100% had the right sign. So rev-vdW-DF2 missed our pass mark (0.2 eV and 25%, with differences under 50% off and 85% right in sign). Trends between faces are barely tested. No measured case had a halogen, a precursor or a large ligand, or was on Mo or a compound.", "That check is of clean faces. Among spectators only two values were checked, water's binding among O on Ru and CO's barrier to burning among O on Rh (with 0.44 of a layer, against the measured 0.5), and the mean absolute error was 0.18 eV (20% of the mean size) in rev-vdW-DF2, 0.33 (37%) in r²SCAN+rVV10, 0.18 (21%) in optB88-vdW and 0.27 (30%) in RPBE. These are too few for a pass.", "A lower arrangement may exist. A fragment that is no step's reactant has seldom had such a start.", "Of 161 random states and tops on covered faces, a search twice as long from another seed found one lower by over 0.1 eV for 29 (18%), by 1.12 eV at most, and only a higher one for 25. It found one for 1 of the 2 that had none.", "In 14 random cases with no spin in the narrower cells, VASP's r²SCAN+rVV10 gave the saddles' heights over their two ends within 0.008 eV of this program's on average (1.0% of their mean size), and 0.04 eV at worst."], "search": "The learned potential PET-MAD relaxed 64 starts, and then 32 changes to the lowest. Some were set aside, as it bonded to a spectator (39 starts); a spectator rose out of contact with the slab (5 starts); two spectators came within bonding distance (4 starts). Another learned potential relaxed the lowest again. DFT relaxed 3 of the proposed structures.", "reaction": "3 SiH4(g) → SiH3SiHSiH3* + 2.5 H2(g)", "its_energy_eV": {"clean": {"rev-vdW-DF2": -2.1, "r²SCAN+rVV10": -2.21, "optB88-vdW": -1.83, "RPBE": -1.09}}, "rise_from_the_clean_face_eV": {"rev-vdW-DF2": 2.57, "r²SCAN+rVV10": 2.83, "optB88-vdW": 2.52, "RPBE": 3.27, "range": "0.75 eV, 27% of their mean size (0.31 eV without RPBE)", "signs": "agree"}, "in_rev-vdW-DF2": {"bonded": "Si to 1 Mo and 1 Si; H to 1 Si; Si to 2 Mo and 2 Si; H to 1 Mo", "bonded_on_the_clean_face": "Si to 2 Mo and 2 Si; H to 1 Mo (×2); Si to 2 Mo and 1 Si", "bonds_to_the_slab_Å": {"Si1–Si(s)": [2.48], "Si1–Mo(s)": [2.55], "H3–Si(s)": [1.81], "Si5–Si(s)": [2.33, 2.93], "Si5–Mo(s)": [2.54, 2.6], "H6–Mo(s)": [1.82]}, "own_bonds_Å": {"Si1–H2": 1.49, "Si1–H3": 1.62, "Si1–H4": 1.49, "Si1–Si5": 2.82, "Si5–H6": 1.67, "Si5–Si7": 2.37, "Si7–H8": 1.49, "Si7–H9": 1.49, "Si7–H10": 1.49}, "bader_charge_e": -0.29, "bader_charges_e": {"Si1": 1.72, "Si5": 0.2, "Si7": 2.16}, "work_function_eV": {"the_layer_alone": 4.83, "with_it": 4.93}, "wavenumbers_cm-1": "58 123 146 166 184 206 223 251 257 425 453 477 496 500 519 575 766 810 847 896 908 1034 1211 1512 1566 2130 2147 2152 2174 2194", "to_the_nearest_spectators_Å": ["H6–I(l) 2.90", "H3–I(l) 2.91", "H2–I(l) 3.45"], "structure_Å": "Si1 0.00 0.00 1.84; H2 1.32 0.57 2.25; H3 -0.92 1.32 1.70; H4 -0.72 -0.51 3.05; Si5 0.28 -2.78 1.46; H6 1.25 -4.13 1.19; Si7 0.36 -2.86 3.83; H8 0.88 -4.18 4.26; H9 1.27 -1.77 4.30; H10 -1.02 -2.64 4.35; Mo(s) 0.23 -1.10 -0.44; Si(s) -1.37 0.91 -0.01; Mo(s) 1.03 -4.15 -0.62; Si(s) -1.45 -3.32 -0.01; Si(s) 2.62 -1.86 -0.04; I(l) 2.30 -6.35 2.72; I(l) -3.70 2.00 2.26; I(l) 4.74 0.99 2.24"}, "run_times": ["a search for a fragment's layers with the learned potential PET-MAD (84 atoms): 1,198 s on 16 vCPUs (AMD EPYC).", "anneals by molecular dynamics, and relaxations with a learned potential, and not DFT (80 atoms): 90 s on one shared H100.", "relaxations with a learned potential, and not DFT, 2 runs (80 to 90 atoms): 1 to 2 s each on one shared H100.", "rev-vdW-DF2 relaxation of a slab in our DFT code, 6 runs (80 to 90 atoms): 91 to 200 s each on 16 vCPUs (AMD EPYC, Intel Xeon).", "rev-vdW-DF2 single point on a slab in our DFT code, with a search for lower electronic states, 4 runs (80 to 90 atoms): 34 to 414 s each on 16 vCPUs (AMD EPYC).", "a search for a fragment's poses with the learned potential PET-MAD (82 atoms): 617 s on 16 vCPUs (AMD EPYC).", "a search for a fragment's poses among spectators with the learned potential PET-MAD (90 atoms): 338 s on 16 vCPUs (AMD EPYC).", "r²SCAN+rVV10 single point on a slab in our DFT code, with a search for lower electronic states, 2 runs (80 to 90 atoms): 178 to 199 s each on 16 vCPUs (AMD EPYC).", "optB88-vdW single point on a slab in our DFT code, with a search for lower electronic states, 2 runs (80 to 90 atoms): 60 to 66 s each on 16 vCPUs (AMD EPYC).", "RPBE single point on a slab in our DFT code, with a search for lower electronic states, 2 runs (80 to 90 atoms): 44 to 124 s each on 16 vCPUs (AMD EPYC, Intel Xeon).", "rev-vdW-DF2 force constants of an adsorbate by finite differences in our DFT code, 2 runs (90 atoms): 399 to 682 s each on 16 vCPUs (AMD EPYC)."]}